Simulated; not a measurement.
{"step": "Ir(MeCp)(chd)* → Ir(cyclo[C(CH2)CHCHCHCH])(chd)* + H*", "covered_by": "NH*, 9 in the cell, or 5.6 a nm²", "abbreviations": {"MeCp": "methylcyclopentadienyl, C6H7", "chd": "1,3-cyclohexadiene, C6H8"}, "face": "Ir(111)", "about": "Part of a network of reactions for the thermal atomic layer deposition of Ir on itself. The slab was cut from the crystal at rev-vdW-DF2's lattice (a = 3.859 Å), and is 11.1 Å thick, with its lowest 67% of atoms held. In rev-vdW-DF2's tests of this slab with Cl, CO and an adatom, a finer k-mesh than the energies' moved an energy of adsorption by up to 0.02 eV (1.0%), a wider cell (where the site was the same) by 0.05 eV (2.3%), and more held layers by 0.06 eV (2.9%), where the percentages are of those energies' mean size.", "method": "Plane-wave PAW DFT in our DFT code. rev-vdW-DF2 made the structures and vibrations, from starts that learned potentials proposed, and r²SCAN+rVV10, optB88-vdW and RPBE are single points on those structures. optB88-vdW is close kin to rev-vdW-DF2, so their agreement shows little. RPBE has no dispersion, so it binds large fragments too weakly, to the slab and to each other. A star marks what is adsorbed. Energies are electronic, with no zero-point energy unless they say so. PET-MAD ran with D3 dispersion. The slab is Ir150, with its lowest 100 atoms held, in a cell of 1.61 nm² by 32.5 Å, with a dipole correction. Its k-mesh is 2×2 shifted for structures and 3×3 shifted for energies, which are extrapolated from a Gaussian smearing of 0.2 eV. Each energy had a search for lower electronic states. rev-vdW-DF2's also tested for a magnet, and the other methods have spin only where it found one. In a bond or a structure the slab's atoms are marked (s) and the layer's (l), and z is from the slab's highest atom under the layer alone. Atoms count as bonded within 1.22 times the sum of their covalent radii plus 0.1 Å, and hollows of different stacking aren't told apart. Wavenumbers are with the slab held still, so by the reduced mass the stretch of a bond to one of its atoms is too low, by up to about half where that atom is much the lighter. The layer is held still too, so the stretch of a heavy atom's bond to one of its light atoms can be several times too low. The layer's copies are spectators, and whatever the equation names is added to them. Every structure has that same count, which stay whole on the slab but are arranged anew, and its energy is taken against the layer alone, as its own search arranged it, which needn't be the lowest way. What is added can squeeze the spectators into the rest of a small cell, which can cost more than on a wide face at this coverage. Only a metal atom that is added, bare or in a complex, may bond to spectators, and not if one of its ligands is their like. Any other bond to one counts as another species, and so as another step. Whether such a layer would form, or last at a process's temperature, isn't tested here. Each reactant and product is at its lowest found, in a cell of its own with the whole layer. But Ir(MeCp)(chd)* was sought by landing the free molecule, so a lower form may lie behind a barrier. A path may pass through such a form, and the values still count from the given one.", "the_layer_alone_in_rev-vdW-DF2": {"copies_by_their_bonds": {"N to 3 Ir": 9}}, "search": "The learned potential PET-MAD began 18 scans and 40 guesses with the bonds half made, tried tops in 112 further arrangements of the spectators, and refined the lowest. DFT tried 2 of its lowest paths, and a lower one may exist. Moves between sites, of the spectators too, are taken to be faster than the step.", "known_errors": ["Against 15 barriers of small molecules on Ru, Rh, Ir and NiAl, derived from measurements (three are those of functionals that match molecular beams, one of them RPBE), the mean absolute error was 0.41 eV (46% of the mean size) in rev-vdW-DF2, 0.50 (55%) in r²SCAN+rVV10, 0.35 (39%) in optB88-vdW and 0.16 (18%) in RPBE. On average rev-vdW-DF2 put the 7 from the gas 0.56 eV (77%) too low, the 5 splittings on the surface 0.29 eV (31%) too low and the 3 recombinations 0.28 eV (22%) too high. In rev-vdW-DF2, 29 differences between them of over 0.2 eV (0.87 on average) were 58% off, and 86% had the right sign. So rev-vdW-DF2 missed our pass mark (0.2 eV and 25%, with differences under 50% off and 85% right in sign). RPBE met it. Trends between faces are barely tested. No measured case had a halogen, a precursor or a large ligand, or was on Mo or a silicide.", "In all 26 whole reactions that were checked against tabulated enthalpies (of metal halides, carbonyls and RuO₄), all four methods put the way from the gaseous precursor to the film too far uphill, by a mean 1.6 to 1.9 eV a molecule (47% to 57% of the mean size). Their spread doesn't show this error, and how it's shared among the steps is unknown.", "That check is of clean faces. Among spectators only two values were checked, water's binding among O on Ru and CO's barrier to burning among O on Rh (with 0.44 of a layer, against the measured 0.5), and the mean absolute error was 0.18 eV (20% of the mean size) in rev-vdW-DF2, 0.33 (37%) in r²SCAN+rVV10, 0.18 (21%) in optB88-vdW and 0.27 (30%) in RPBE. These are too few for a pass.", "A lower arrangement may exist. A fragment that is no step's reactant has seldom had such a start.", "Of 161 random states and tops on covered faces, a search twice as long from another seed found one lower by over 0.1 eV for 29 (18%), by 1.12 eV at most, and only a higher one for 25. It found one for 1 of the 2 that had none.", "In 14 random cases with no spin in the narrower cells, VASP's r²SCAN+rVV10 gave the saddles' heights over their two ends within 0.008 eV of this program's on average (1.0% of their mean size), and 0.04 eV at worst."], "outcome": "The top is a saddle that was converged on DFT's forces, with a negative curvature along its mode. DFT relaxations from its two sides gave the structures before and after it. Those could stop at 0.05 eV/Å, so either may be a shelf and no true minimum.", "top_above_the_reactants_eV": {"covered": {"rev-vdW-DF2": 1.24, "r²SCAN+rVV10": 1.12, "optB88-vdW": 1.39, "RPBE": 1.35, "range": "0.27 eV, 21% of their mean size (0.27 eV without RPBE)"}, "clean": {"rev-vdW-DF2": 0.6, "r²SCAN+rVV10": 0.62, "optB88-vdW": 0.71, "RPBE": 0.58}}, "top_above_the_free_molecule_eV": {"covered": {"rev-vdW-DF2": 0.25, "r²SCAN+rVV10": -0.09, "optB88-vdW": 0.19, "RPBE": 1.69, "range": "1.78 eV, 321% of their mean size (0.34 eV without RPBE)", "signs": "differ"}, "clean": {"rev-vdW-DF2": -0.58, "r²SCAN+rVV10": -0.95, "optB88-vdW": -0.55, "RPBE": 1.11}}, "rise_of_the_top_from_the_clean_face_eV": {"rev-vdW-DF2": 0.83, "r²SCAN+rVV10": 0.86, "optB88-vdW": 0.74, "RPBE": 0.57, "range": "0.29 eV, 39% of their mean size (0.12 eV without RPBE)", "signs": "agree"}, "rates": {"about": "By transition-state theory, at kT/h over the highest in free energy of the top and the two sides, with no tunnelling, diffusion or count of equivalent paths. Where two fragments meet, a constant is per site, and is to be multiplied by both coverages. The adsorbate's atoms vibrate harmonically on a rigid slab, with imaginary modes and those under 50 cm⁻¹ raised to that, which understates the entropy of what is loosely bound. They leave out the layer's own vibrations and the entropy of its arrangements. The products apart have no energy here, so no rise to them is counted.", "°C": [200, 300, 400], "forward": {"rev-vdW-DF2_zero_point_change_to_the_top_eV": -0.15, "rev-vdW-DF2_prefactor_over_the_top_at_300_°C_per_s": "2.5e+12", "log10_rate_constant_per_s": {"rev-vdW-DF2": [0.8, 2.9, 4.3], "r²SCAN+rVV10": [2.0, 3.8, 5.2], "optB88-vdW": [-0.9, 1.5, 3.1], "RPBE": [-0.4, 1.9, 3.5], "range": [2.9, 2.3, 2.1], "range_without_RPBE": [2.9, 2.3, 2.1]}}, "from_the_gas": {"about": "Of an ideal gas that is trapped at every collision, and then either leaves or takes this step, on 15 sites a nm². It assumes a free way to where the path begins, which may be a ready hole in the layer, so the real chance may be orders of magnitude lower.", "collisions_per_site_and_s_at_10_Pa": [4300.0, 3900.0, 3600.0], "log10_chance_per_collision_if_the_way_in_is_free": {"rev-vdW-DF2": [-7.3, -6.9, -6.6], "r²SCAN+rVV10": [-3.7, -3.9, -4.0], "optB88-vdW": [-6.7, -6.4, -6.1], "RPBE": [-22.6, -19.5, -17.3], "range": [18.9, 15.6, 13.3], "range_without_RPBE": [3.6, 3.0, 2.6]}}}, "in_rev-vdW-DF2": {"apart": {"Ir(MeCp)(chd)*": "it lies clear of the slab"}, "along_the_path": {"before": {"eV_against_the_top_on_the_structures_mesh": -0.75, "parting_C2–H3_Å": 1.1, "bonded": "it lies clear of the slab"}, "top": {"eV_against_the_top_on_the_structures_mesh": 0.0, "parting_C2–H3_Å": 1.44, "bonded": "C to 1 Ir; H to 1 Ir"}, "after": {"eV_against_the_top_on_the_structures_mesh": -0.5, "parting_C2–H3_Å": 2.25, "bonded": "C to 1 Ir; H to 3 Ir"}}, "at_the_top": {"bonds_to_the_slab_Å": {"C2–Ir(s)": [2.36], "H3–Ir(s)": [1.7]}, "own_bonds_Å": {"Ir1–C6": 2.22, "C2–C6": 1.48, "Ir1–C7": 2.3, "C6–C7": 1.44, "Ir1–C9": 2.28, "C7–C9": 1.43, "Ir1–C11": 2.2, "C9–C11": 1.43, "Ir1–C13": 2.2, "C6–C13": 1.45, "C11–C13": 1.44, "Ir1–C15": 2.13, "Ir1–C17": 2.13, "C15–C17": 1.44, "Ir1–C19": 2.14, "C17–C19": 1.45, "C19–C21": 1.52, "C21–C24": 1.54, "Ir1–C27": 2.14, "C15–C27": 1.45, "C24–C27": 1.52}, "bader_charge_e": -0.01, "bader_charges_e": {"Ir1": 0.5, "C2": -0.1, "C6": -0.07, "C7": -0.09, "C9": -0.09, "C11": -0.1, "C13": -0.11, "C15": -0.11, "C17": -0.11, "C19": -0.08, "C21": 0.06, "C24": 0.06, "C27": -0.08}, "work_function_eV": {"the_layer_alone": 3.59, "with_it": 3.63}, "wavenumbers_cm-1": "871i 16 29 39 46 54 70 110 122 138 166 252 294 319 348 371 396 411 423 445 511 521 559 587 616 632 692 731 764 787 792 807 812 833 839 851 858 863 878 904 927 990 997 999 1013 1016 1027 1034 1045 1088 1097 1119 1164 1213 1223 1225 1237 1293 1306 1327 1351 1375 1379 1384 1394 1398 1432 1447 1450 1729 2895 2910 2936 2948 2969 3008 3025 3065 3071 3085 3120 3130 3140 3145", "to_the_nearest_spectators_Å": ["H4–N(l) 2.44", "C9–H(l) 2.62", "H3–N(l) 3.12"], "structure_Å": "Ir1 0.00 0.00 4.98; C2 -1.32 -1.26 2.26; H3 -0.77 -2.08 1.21; H4 -2.32 -0.83 2.31; H5 -1.34 -2.23 2.78; C6 -0.28 -0.37 2.81; C7 -0.38 1.06 2.97; H8 -1.25 1.66 2.74; C9 0.85 1.53 3.53; H10 1.06 2.57 3.80; C11 1.73 0.41 3.69; H12 2.75 0.45 4.06; C13 1.05 -0.77 3.21; H14 1.48 -1.76 3.11; C15 -0.30 0.62 7.00; H16 -0.19 1.66 7.30; C17 -1.53 0.11 6.46; H18 -2.41 0.74 6.33; C19 -1.42 -1.25 5.98; H20 -2.25 -1.62 5.37; C21 -0.76 -2.31 6.85; H22 -0.57 -3.21 6.25; H23 -1.45 -2.62 7.66; C24 0.55 -1.76 7.44; H25 0.54 -1.78 8.54; H26 1.41 -2.38 7.13; C27 0.78 -0.34 6.95; H28 1.78 0.07 7.15; Ir(s) -1.34 -1.17 -0.10; N(l) -4.07 0.40 1.13; H(l) 2.75 2.67 2.13; N(l) -0.09 -5.13 1.10"}}, "notes": ["Ir(MeCp)(chd)* is bound differently on the clean face (C to 1 Ir), so the two faces' values are of unlike states.", "In RPBE the reactant lies above the free molecule at this structure, so barriers and rates from that state mean little there."], "run_times": ["a search for a fragment's layers with the learned potential PET-MAD (200 atoms): 5,851 s on 16 vCPUs (AMD EPYC).", "anneals by molecular dynamics, and relaxations with a learned potential, and not DFT (168 atoms): 184 s on one shared H100.", "relaxations with a learned potential, and not DFT (168 atoms): 2 s on one shared H100.", "rev-vdW-DF2 relaxation of a slab in our DFT code, 5 runs (168 atoms): 226 to 295 s each on 16 vCPUs (AMD EPYC).", "a run of our DFT code that needed more memory, 3 runs (168 to 196 atoms): 299 to 792 s each on 16 vCPUs (AMD EPYC, Intel Xeon).", "rev-vdW-DF2 single point on a slab in our DFT code, with a search for lower electronic states, 3 runs (168 to 196 atoms): 1,034 to 1,201 s each on 32 vCPUs (AMD EPYC).", "a search for a fragment's poses with the learned potential PET-MAD (178 atoms): 1,003 s on 16 vCPUs (AMD EPYC).", "a search for a step's saddles with the learned potential PET-MAD, 2 runs (178 to 196 atoms): 1,035 to 5,209 s each on 16 vCPUs (AMD EPYC, Intel Xeon).", "a search for a fragment's poses among spectators with the learned potential PET-MAD (196 atoms): 885 s on 16 vCPUs (Intel Xeon).", "rev-vdW-DF2 search for a saddle and its ends in our DFT code, with the learned potential PET-MAD choosing the steps (196 atoms): 14,113 s on 16 vCPUs (Intel Xeon).", "r²SCAN+rVV10 single point on a slab in our DFT code, with a search for lower electronic states, 2 runs (168 to 196 atoms): 865 to 1,089 s each on 16 vCPUs (AMD EPYC).", "optB88-vdW single point on a slab in our DFT code, with a search for lower electronic states, 2 runs (168 to 196 atoms): 313 to 456 s each on 16 vCPUs (AMD EPYC).", "RPBE single point on a slab in our DFT code, with a search for lower electronic states, 2 runs (168 to 196 atoms): 285 to 352 s each on 16 vCPUs (AMD EPYC, Intel Xeon).", "rev-vdW-DF2 single point on a slab in our DFT code, with a search for lower electronic states (168 atoms): 105 s on 16 vCPUs (AMD EPYC).", "rev-vdW-DF2 force constants of an adsorbate by finite differences in our DFT code, 5 runs (196 atoms): 3,198 to 5,173 s each on 16 vCPUs (Intel Xeon)."]}